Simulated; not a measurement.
{"series": "on α-cristobalite SiO₂(101) with 4.9 single silanols per nm²: first AlMe₃ monomer binds at O–H and loses Me as CH₄; then H₂O replaces the grafted group's Me with OH, releasing CH₄ (twice); and in this step TiL₄ binds at the grafted group's O–H and loses L as HL", "what_changes": "the ligand L", "about": "These values are gathered from the members' own records, and the series may have further members that aren't given here. A pair of members is compared in the methods that have both. The methods disagree on it if two put it in opposite orders, each by more than any stated margin, and it's otherwise too close to tell if one is within that margin. Signs are counted likewise. A percentage is null where the mean size is within the margin. Agreement between methods doesn't show that they're right.", "quantities": [{"quantity": "the barrier from the lowest earlier minimum on the surface to the saddle, in eV", "methods_and_checks": [{"for": ["Cl"], "about": "Plane-wave PAW DFT on slabs in VASP 6.6.1, with no zero-point terms. A learned potential proposed the structures, r²SCAN+rVV10 converged them, and any other method is a single point on those. This sort of step missed our check against measurements. Against 4 measured apparent activation energies, of silanes with silica's OH and of water with Al–CH₃, with zero-point terms added, r²SCAN+rVV10 was off by 0.27 eV on average (31% of their mean size), and too low in 2. On the same structures the error was 0.26 eV (30%) in HSE06-D3(BJ), 0.28 eV (33%) in rev-vdW-DF2, 0.48 eV (56%) in RPBE. Of 5 differences over 0.3 eV between those cases, r²SCAN+rVV10 had the right sign in 3, and was off by 0.45 eV (55%) on average. One reference was measured in supercritical CO₂, and one is our slope through two measured rates. No barrier of a metal precursor, or on a nitride, was checked. As a rough test of energies, one molecule's ligand exchanges in r²SCAN+rVV10 released this share of a whole cycle's measured heat, which includes the film's condensation: 72% for Al₂O₃. These checks, and any counts of repeated searches, are from calculations in our DFT code, another code. On our DFT code's structures for 81 cases, VASP's barriers and energies differed from that code's by a mean 0.016 eV in r²SCAN+rVV10 (1.4% of their mean size), by 0.009 eV or less in HSE06-D3(BJ) and RPBE (under 1%), and by 0.031 eV in rev-vdW-DF2 (3%). In the 38 quickest of 64 cases that were repeated whole, r²SCAN+rVV10's values differed by a median 0.013 eV (1%). But three of those searches ended with another path or site, and had values up to fourfold, or 1.5 eV, apart. RPBE has no dispersion term, so can put a state that dispersion binds, as it does a large adsorbed molecule, far too high. The methods' agreement is therefore also counted without it."}, {"for": ["OMe (monomer)"], "about": "Plane-wave PAW DFT on slabs in VASP 6.6.1, with no zero-point terms. A learned potential proposed the structures, r²SCAN+rVV10 converged them, and any other method is a single point on those. This sort of step missed our check against measurements. Against 4 measured apparent activation energies, of silanes with silica's OH and of water with Al–CH₃, with zero-point terms added, r²SCAN+rVV10 was off by 0.27 eV on average (31% of their mean size), and too low in 2. On the same structures the error was 0.26 eV (30%) in HSE06-D3(BJ), 0.28 eV (33%) in rev-vdW-DF2, 0.48 eV (56%) in RPBE. Of 5 differences over 0.3 eV between those cases, r²SCAN+rVV10 had the right sign in 3, and was off by 0.45 eV (55%) on average. One reference was measured in supercritical CO₂, and one is our slope through two measured rates. No barrier of a metal precursor, or on a nitride, was checked. As a rough test of energies, one molecule's ligand exchanges in r²SCAN+rVV10 released this share of a whole cycle's measured heat, which includes the film's condensation: 72% for Al₂O₃. These checks, and any counts of repeated searches, are from calculations in our DFT code, another code. On our DFT code's structures for 81 cases, VASP's barriers and energies differed from that code's by a mean 0.016 eV in r²SCAN+rVV10 (1.4% of their mean size), by 0.009 eV or less in HSE06-D3(BJ) and RPBE (under 1%), and by 0.031 eV in rev-vdW-DF2 (3%). In the 38 quickest of 64 cases that were repeated whole, r²SCAN+rVV10's values differed by a median 0.013 eV (1%). But three of those searches ended with another path or site, and had values up to fourfold, or 1.5 eV, apart. RPBE has no dispersion term, so can put a state that dispersion binds, as it does a large adsorbed molecule, far too high. The methods' agreement is therefore also counted without it. A value “on a cluster” is a hybrid's on the slab, corrected to the named method on a cluster that is cut from it, and so isn't independent of that hybrid's."}], "members": [{"member": "Cl", "note": "Its own record lists a doubt. It counts from a metastable hydroxide, unlike some other steps on grafted hydroxides, so a difference from those can be that of their forms. In such a lowest product the bridging O usually keeps an H, and the graft can gain a further bond to the surface, which the value includes.", "r²SCAN+rVV10": 0.75, "HSE06-D3(BJ)": 0.75, "rev-vdW-DF2": 0.63, "RPBE": 0.19}, {"member": "OMe (monomer)", "note": "Its own record lists a doubt. Its largest rise ends at a product far above its lowest. It counts from a lower form of the surface than most other steps on grafted hydroxides, so a difference from those can be that of their forms. In such a lowest product the bridging O usually keeps an H, and the graft can gain a further bond to the surface, which the value includes.", "r²SCAN+rVV10": 0.63, "HSE06-D3(BJ)": 0.6, "rev-vdW-DF2": 0.51, "RPBE": 0.02, "ωB97M-V on a cluster": 0.67}], "agreement": {"margin": 0.03, "all methods but RPBE and ωB97M-V on a cluster": {"on_each_member's_sign": {"agree": 2, "disagree": 0}, "on_each_pair's_order": {"agree": 1, "disagree": 0}}, "all methods": {"on_each_member's_sign": {"agree": 1, "disagree": 0, "too_close_to_tell": 1}, "on_each_pair's_order": {"agree": 1, "disagree": 0}}, "HSE06-D3(BJ) against r²SCAN+rVV10": {"on_each_member's_sign": {"agree": 2, "disagree": 0}, "on_each_pair's_order": {"agree": 1, "disagree": 0}, "mean_difference": -0.015, "mean_absolute_difference_as_percent_of_the_mean_size": 2.2, "mean_absolute_difference_in_changes_between_members_as_percent_of_their_mean_size": 25.0}, "rev-vdW-DF2 against r²SCAN+rVV10": {"on_each_member's_sign": {"agree": 2, "disagree": 0}, "on_each_pair's_order": {"agree": 1, "disagree": 0}, "mean_difference": -0.12, "mean_absolute_difference_as_percent_of_the_mean_size": 17.4, "mean_absolute_difference_in_changes_between_members_as_percent_of_their_mean_size": 0.0}, "RPBE against r²SCAN+rVV10": {"on_each_member's_sign": {"agree": 1, "disagree": 0, "too_close_to_tell": 1}, "on_each_pair's_order": {"agree": 1, "disagree": 0}, "mean_difference": -0.585, "mean_absolute_difference_as_percent_of_the_mean_size": 84.8, "mean_absolute_difference_in_changes_between_members_as_percent_of_their_mean_size": 41.7}}}, {"quantity": "the largest rise on the whole way from the reactants to the products, any desorption included, in eV", "methods_and_checks": [{"for": ["Cl"], "about": "Plane-wave PAW DFT on slabs in VASP 6.6.1, with no zero-point terms. A learned potential proposed the structures, r²SCAN+rVV10 converged them, and any other method is a single point on those. This sort of step missed our check against measurements. Against 4 measured apparent activation energies, of silanes with silica's OH and of water with Al–CH₃, with zero-point terms added, r²SCAN+rVV10 was off by 0.27 eV on average (31% of their mean size), and too low in 2. On the same structures the error was 0.26 eV (30%) in HSE06-D3(BJ), 0.28 eV (33%) in rev-vdW-DF2, 0.48 eV (56%) in RPBE. Of 5 differences over 0.3 eV between those cases, r²SCAN+rVV10 had the right sign in 3, and was off by 0.45 eV (55%) on average. One reference was measured in supercritical CO₂, and one is our slope through two measured rates. No barrier of a metal precursor, or on a nitride, was checked. As a rough test of energies, one molecule's ligand exchanges in r²SCAN+rVV10 released this share of a whole cycle's measured heat, which includes the film's condensation: 72% for Al₂O₃. These checks, and any counts of repeated searches, are from calculations in our DFT code, another code. On our DFT code's structures for 81 cases, VASP's barriers and energies differed from that code's by a mean 0.016 eV in r²SCAN+rVV10 (1.4% of their mean size), by 0.009 eV or less in HSE06-D3(BJ) and RPBE (under 1%), and by 0.031 eV in rev-vdW-DF2 (3%). In the 38 quickest of 64 cases that were repeated whole, r²SCAN+rVV10's values differed by a median 0.013 eV (1%). But three of those searches ended with another path or site, and had values up to fourfold, or 1.5 eV, apart. RPBE has no dispersion term, so can put a state that dispersion binds, as it does a large adsorbed molecule, far too high. The methods' agreement is therefore also counted without it."}, {"for": ["OMe (monomer)"], "about": "Plane-wave PAW DFT on slabs in VASP 6.6.1, with no zero-point terms. A learned potential proposed the structures, r²SCAN+rVV10 converged them, and any other method is a single point on those. This sort of step missed our check against measurements. Against 4 measured apparent activation energies, of silanes with silica's OH and of water with Al–CH₃, with zero-point terms added, r²SCAN+rVV10 was off by 0.27 eV on average (31% of their mean size), and too low in 2. On the same structures the error was 0.26 eV (30%) in HSE06-D3(BJ), 0.28 eV (33%) in rev-vdW-DF2, 0.48 eV (56%) in RPBE. Of 5 differences over 0.3 eV between those cases, r²SCAN+rVV10 had the right sign in 3, and was off by 0.45 eV (55%) on average. One reference was measured in supercritical CO₂, and one is our slope through two measured rates. No barrier of a metal precursor, or on a nitride, was checked. As a rough test of energies, one molecule's ligand exchanges in r²SCAN+rVV10 released this share of a whole cycle's measured heat, which includes the film's condensation: 72% for Al₂O₃. These checks, and any counts of repeated searches, are from calculations in our DFT code, another code. On our DFT code's structures for 81 cases, VASP's barriers and energies differed from that code's by a mean 0.016 eV in r²SCAN+rVV10 (1.4% of their mean size), by 0.009 eV or less in HSE06-D3(BJ) and RPBE (under 1%), and by 0.031 eV in rev-vdW-DF2 (3%). In the 38 quickest of 64 cases that were repeated whole, r²SCAN+rVV10's values differed by a median 0.013 eV (1%). But three of those searches ended with another path or site, and had values up to fourfold, or 1.5 eV, apart. RPBE has no dispersion term, so can put a state that dispersion binds, as it does a large adsorbed molecule, far too high. The methods' agreement is therefore also counted without it. A value “on a cluster” is a hybrid's on the slab, corrected to the named method on a cluster that is cut from it, and so isn't independent of that hybrid's."}], "members": [{"member": "Cl", "note": "Its own record lists a doubt. It counts from a metastable hydroxide, unlike some other steps on grafted hydroxides, so a difference from those can be that of their forms. In such a lowest product the bridging O usually keeps an H, and the graft can gain a further bond to the surface, which the value includes.", "r²SCAN+rVV10": 0.75, "HSE06-D3(BJ)": 0.75, "rev-vdW-DF2": 0.63, "RPBE": 0.36}, {"member": "OMe (monomer)", "note": "Its own record lists a doubt. Its largest rise ends at a product far above its lowest. It counts from a lower form of the surface than most other steps on grafted hydroxides, so a difference from those can be that of their forms. In such a lowest product the bridging O usually keeps an H, and the graft can gain a further bond to the surface, which the value includes.", "r²SCAN+rVV10": 1.31, "HSE06-D3(BJ)": 1.25, "rev-vdW-DF2": 1.18, "RPBE": 0.58, "ωB97M-V on a cluster": 1.21}], "agreement": {"margin": 0.03, "all methods but RPBE and ωB97M-V on a cluster": {"on_each_member's_sign": {"agree": 2, "disagree": 0}, "on_each_pair's_order": {"agree": 1, "disagree": 0}}, "all methods": {"on_each_member's_sign": {"agree": 2, "disagree": 0}, "on_each_pair's_order": {"agree": 1, "disagree": 0}}, "HSE06-D3(BJ) against r²SCAN+rVV10": {"on_each_member's_sign": {"agree": 2, "disagree": 0}, "on_each_pair's_order": {"agree": 1, "disagree": 0}, "mean_difference": -0.03, "mean_absolute_difference_as_percent_of_the_mean_size": 2.9, "mean_absolute_difference_in_changes_between_members_as_percent_of_their_mean_size": 10.7}, "rev-vdW-DF2 against r²SCAN+rVV10": {"on_each_member's_sign": {"agree": 2, "disagree": 0}, "on_each_pair's_order": {"agree": 1, "disagree": 0}, "mean_difference": -0.125, "mean_absolute_difference_as_percent_of_the_mean_size": 12.1, "mean_absolute_difference_in_changes_between_members_as_percent_of_their_mean_size": 1.8}, "RPBE against r²SCAN+rVV10": {"on_each_member's_sign": {"agree": 2, "disagree": 0}, "on_each_pair's_order": {"agree": 1, "disagree": 0}, "mean_difference": -0.56, "mean_absolute_difference_as_percent_of_the_mean_size": 54.4, "mean_absolute_difference_in_changes_between_members_as_percent_of_their_mean_size": 60.7}}}, {"quantity": "the saddle's energy from the gas, in eV"}, {"quantity": "the adsorption energy, in eV"}, {"quantity": "the reaction energy, in eV"}]}